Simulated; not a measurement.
{"material": "amorphous Ge₂₅Sb₉Se₆₁Te₅", "nominal_atomic_percent": {"Ge": 25.0, "Sb": 9.0, "Se": 61.0, "Te": 5.0}, "how_its_cells_were_made": "A learned potential (a NEP) cooled 6 melts of about 100 atoms (starting temperature 1200 K) at 0.7 K/ps, under 0.3 GPa, and another, PET-MAD, annealed them. VASP, in r²SCAN+rVV10 without spin, then relaxed each glass's atoms and volume at 0 K. The melts were cooled under a load, which was chosen to bring six trial glasses near their measured densities. So fast a quench leaves more disorder than a real glass has, and the composition may really crystallise or unmix.", "cell": "Number 1 of 6. One cell's values scatter about the glass's.", "atoms_in_the_cell": {"Ge": 25, "Sb": 8, "Se": 60, "Te": 5}, "structure": {"method": "A learned potential's quench, last relaxed in r²SCAN+rVV10 by our DFT code.", "cubic_cell_side_angstrom": 14.41, "positions_angstrom": {"Ge": [[0.47, 5.26, 12.61], [2.6, 13.87, 1.07], [1.97, 6.21, 6.17], [11.81, 6.55, 3.69], [13.19, 2.43, 11.12], [5.05, 13.27, 10.2], [10.62, 7.84, 12.49], [2.58, 8.43, 2.73], [3.1, 7.02, 11.99], [11.71, 5.74, 0.08], [1.6, 11.83, 8.79], [6.72, 10.67, 5.46], [4.84, 7.37, 0.9], [6.87, 2.75, 5.89], [12.01, 13.45, 9.79], [1.91, 8.75, 8.85], [0.47, 4.76, 4.82], [6.48, 1.93, 9.37], [9.55, 12.89, 0.95], [2.15, 0.05, 6.9], [3.59, 3.04, 7.5], [6.56, 4.3, 2.59], [9.73, 1.56, 10.77], [14.03, 13.53, 3.35], [9.87, 1.74, 1.24]], "Sb": [[13.93, 9.55, 4.45], [9.51, 9.55, 0.94], [6.93, 7.49, 7.59], [10.39, 8.32, 8.69], [4.81, 2.07, 0.41], [7.43, 13.68, 3.96], [13.17, 2.4, 3.02], [4.79, 11.98, 13.35]], "Se": [[0.83, 7.61, 12.48], [7.34, 3.68, 8.03], [6.91, 6.19, 1.12], [9.73, 13.62, 10.48], [8.8, 11.8, 5.13], [11.27, 5.69, 5.84], [7.29, 4.81, 4.76], [8.74, 9.19, 12.87], [13.89, 4.6, 10.54], [4.97, 14.03, 1.41], [0.07, 13.2, 7.6], [8.86, 0.2, 13.95], [11.28, 2.16, 12.48], [11.56, 8.87, 3.55], [0.78, 9.81, 2.16], [12.02, 8.41, 10.7], [5.14, 12.23, 4.82], [7.62, 2.42, 11.41], [7.0, 8.63, 4.19], [4.92, 8.11, 13.03], [13.68, 4.38, 0.06], [9.42, 10.73, 8.92], [0.43, 0.79, 11.68], [8.22, 7.36, 9.83], [1.98, 13.34, 3.33], [2.18, 12.27, 13.78], [12.66, 11.8, 4.18], [14.13, 6.41, 3.29], [13.38, 13.39, 11.81], [7.7, 11.44, 1.28], [6.61, 14.09, 8.57], [3.11, 7.98, 5.03], [2.78, 13.82, 9.45], [4.25, 2.55, 9.77], [4.0, 5.31, 6.98], [0.47, 7.12, 7.84], [5.3, 14.3, 12.3], [13.25, 0.7, 4.96], [8.39, 0.98, 5.78], [10.56, 5.25, 2.12], [4.35, 3.55, 2.49], [1.36, 2.36, 7.47], [2.17, 1.69, 0.37], [1.27, 3.06, 3.43], [11.28, 11.39, 0.41], [12.23, 8.05, 14.29], [3.8, 7.64, 9.8], [10.28, 2.56, 8.66], [7.49, 2.26, 1.88], [2.73, 6.44, 1.45], [6.22, 9.99, 7.69], [4.66, 9.44, 2.12], [0.84, 10.25, 10.39], [4.69, 1.78, 5.82], [10.09, 14.16, 2.89], [12.93, 3.96, 5.98], [10.22, 5.49, 12.68], [2.63, 10.37, 7.25], [12.77, 9.8, 7.46], [4.96, 11.03, 10.83]], "Te": [[9.01, 8.1, 5.74], [13.36, 0.25, 1.12], [11.34, 11.8, 7.64], [12.58, 1.46, 8.71], [2.94, 4.49, 12.64]]}}, "density": {"method": "The volume that VASP's r²SCAN+rVV10 gave after the learned potential's quench.", "known_error": "It was about 4% under the measured density in 32 chalcogenide glasses and films.", "g_per_cm3": 4.53}, "thermal_conductivity": {"method": "Calculated by the harmonic theory of Allen and Feldman, in r²SCAN+rVV10 without spin, by our plane-wave PAW DFT code. That relaxed the cell's atoms again at its volume, to 0.003 eV/Å, and found its force constants by perturbation theory, at 300 eV and Γ. They were interpolated to 4×4×4 wavevectors, with the long-ranged forces of the Born charges. A mode's diffusivity sums its couplings to the others by the heat flux, and we gave that sum's delta function a Gaussian's standard deviation of 0.39 meV, which is four spacings of the lower half of the modes. The modes have Bose–Einstein statistics, and the structure is frozen at every temperature. Anharmonicity, the long free paths of sound waves, any electrons' heat and a film's interfaces are left out.", "known_error": "It usually reads low, and it failed its check on changes. For about 35 chalcogenide glasses and films at room temperature, it gave a median of about 0.75 of the measured value, and 0.6 to 1.15 for eight in ten. Most bulk selenides read about 0.7, as did Ge₂Sb₂Te₅, the best-measured film, while one laboratory's films and two Te-rich glasses mostly read high. It followed the changes among bulk Ge–Ga–Se glasses, but among like tellurides it did worse than assuming none. Other temperatures are unchecked, and many such glasses soften or crystallise below 600 K.", "cautions": ["Some of these results are doubtful; see the notes after them."], "at_300_k_w_per_m_k": 0.144, "along_x_y_and_z_at_300_k_w_per_m_k": [0.122, 0.159, 0.151], "by_temperature_w_per_m_k": {"100 K": 0.128, "150 K": 0.137, "200 K": 0.141, "250 K": 0.143, "300 K": 0.144, "400 K": 0.145, "500 K": 0.146, "600 K": 0.146}, "notes_on_the_results": {"cautions": ["In this cell, some interpolated modes away from Γ are imaginary, and are left out."]}}, "dielectric_response": {"method": "Perturbation theory in r²SCAN+rVV10 by our DFT code, on one shifted k-point, with the ions' part from the harmonic modes at Γ. One soft mode can dominate that part in a cell.", "known_error": "These weren't checked against measurements, and defect levels in a quenched cell's gap can inflate them. In 99 chalcogenide cells the electronic constant was a median 6% above that of a method in VASP, and the static one 9%.", "electronic_dielectric_constant": 7.51, "static_dielectric_constant": 11.1, "mean_born_charges_e": {"Ge": 2.37, "Sb": 2.63, "Se": -1.34, "Te": -0.05}}, "run_times": ["r²SCAN+rVV10 relaxation, perturbation theory with a field and Allen–Feldman sums in our DFT code (98 atoms): 1,100 s on 16 vCPUs (AMD EPYC)."]}